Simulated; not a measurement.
{"film": "amorphous Ga–Zn oxide (Ga:Zn = 1:5)", "defect": "an oxygen vacancy", "method": "Plane-wave PAW DFT in VASP 6.6.1, with the potentials In_d, Ga_d_GW, Zn, O and H, at 450 eV, in a periodic amorphous cell of about 72 metal atoms, made self-consistent at the one k-point (¼, ¼, ¼). Each run begins with a rough one in PBEsol, which in a charged cell gives a BRMIX warning, as it starts from neutral atoms. Every run is a single point at a structure that r²SCAN relaxed in our DFT code, in a cell that a learned potential had quenched. A defect's structure is a minimum from a search about one site. It needn't be the lowest there, nor its charge the stable one. The cell has one defect for about 100 O, and a uniform background cancels any charge. Its O are matched to the perfect film's by the least movement, which also names any vacant site, and a distance from the defect is from the nearest of that site and its H. The O K edge is the absorption of X-rays by one O's 1s electron, in the dipole approximation, as the mean of three polarisations. The cell is made self-consistent, without spin, with a whole 1s electron or half of one taken from that O and from the cell, in the meta-GGA r²SCAN or LAK. With that density held, the empty levels are found at four special k-points. A line's energy is its level, plus the cost in total energy of the whole hole in the same functional, plus one constant for each method, which puts crystalline ZnO's highest peak at 537.6 eV, the median of seven published spectra, which span 1.1 eV. Lines are Gaussians, 1 eV wide at half height, and there are no vibrations or excitations of a second electron. Everything is for 528 to 548 eV. The edge is where the cross-section first reaches 0.25 Mb, the mean energy is weighted by it, and a peak is a maximum that stands out by 3% of the highest. An initial-state shift is the depth of r²SCAN's 1s level with no hole, less the mean in the perfect cell. For that, the levels of the half of the atoms that lie furthest from the defect are aligned with the perfect cell's. The O is the hydroxyl's, or at a vacancy the one within 4 Å whose level the vacancy changes most, up or down. It's compared with the O at the same site of the perfect film. A film's spectrum would be the mean over all its O. In, Ga and Zn count as bonded to O within 2.65, 2.35 and 2.5 Å, and to H within 2.45, 2.2 and 2.25, and H to O within 1.3.", "film's_making": "The film is modelled by 7 cubic, periodic and stoichiometric cells of 150 atoms, with no surface and no hydrogen of their own. A learned potential cooled each from a melt, at 30 K/ps from 1,900 to 700 K, at no pressure. Most compositions were cooled more slowly, but those like this one then tend to crystallise. 1 more of this film's cells was dropped for beginning to crystallise. r²SCAN relaxed the cells to zero pressure, though a cube keeps a shear stress of about 1 GPa, and aged them: it put a vacancy (neutral, and +2) or a proton at each O, or a hydride beside each metal atom, relaxed, undid that and relaxed again, and kept any form that was over 0.04 eV lower with no O–O or metal–metal bond. A wider search can still find lower ones. A sputtered or ALD film isn't made so, and its structure may differ.", "known_errors": "At three sites in r²SCAN with a whole hole, a 3×3×3 mesh in place of the four k-points changed the cross-section by 1% on average, and moved the edge and peaks by at most 0.1 eV, though a faint peak can come or go. No larger cell was tried, and no second code has repeated a spectrum.", "lab_check": "Six measured peaks of crystalline β-Ga₂O₃, In₂O₃ and Mg(OH)₂ were compared with our nearest ones. On the scale that we had fixed beforehand, from the highest peaks of ZnO and MgO, r²SCAN's with a whole hole were 1.0 eV off on average, or 30% of the peaks' spacing, which misses our bar of 15%. That matched different peaks of MgO, so after seeing the spectra we set the scale here on ZnO alone. On it the miss is 0.5 eV (15%) with a whole hole in either functional, which is no fresh test. Half a hole does as well on the oxides, but gives no separate first peak in the hydroxide. The heights weren't checked, and we found no measured spectrum of a film like these or of a defect.", "series": "O K edges: oxygen vacancies in amorphous Ga–Zn oxide (Ga:Zn = 1:5)", "cell": {"name": "cell 1, site 130", "atoms_with_no_defect": "Ga12 Zn60 O78", "side_Å": 12.43, "film's_density_g/cm³": 5.27}, "charge": "0", "metals_about_the_vacant_site_in_the_perfect_film": "GaZn3", "atoms_within_4_Å_of_the_defect_or_described_below,_by_their_numbers_in_this_cell,_xyz_in_Å": "the vacant site: 0.00 0.00 0.00; Zn 41: 0.47 1.21 0.11; Zn 17: -0.08 -1.12 1.10; Zn 31: 1.13 -0.81 -1.19; Ga 7: -2.24 0.62 -0.07; O 87: -2.00 -0.68 1.21; O 123: -1.36 2.22 0.21; O 101: -2.26 -0.26 -1.71; O 135: 0.92 -0.63 2.80; O 136: 1.51 2.22 1.41; O 91: 1.60 2.36 -1.20; O 72: 0.72 -2.60 -1.56; O 137: 0.77 -0.25 -3.07; Zn 63: -1.07 0.20 -3.15; O 78: -0.29 -3.13 1.19; O 116: 3.21 -0.95 -0.93; Zn 70: 1.32 1.28 3.03; Zn 71: 3.26 1.01 -1.31; Ga 9: -0.14 -3.80 -0.53; Zn 29: -3.34 -2.01 0.88", "O": "atom 87", "is": "the most changed O within 4 Å", "neighbours_(and_how_many_O_each_metal_has)": "Ga at 1.85 Å (4 O), Zn at 1.91 Å (4 O), Zn at 1.98 Å (3 O)", "from_the_defect_Å": 2.44, "in_the_perfect_film": "Ga at 1.87 Å (5 O), Zn at 1.91 Å (4 O), Zn at 1.96 Å (4 O)", "moved_from_there_Å": 0.25, "initial-state_shift_in_r²SCAN_eV": -0.14, "of_which_the_change_from_the_perfect_film_eV": 0.28, "absorption_in_the_perfect_film": {"cross-section_in_Mb_at_every_0.5_eV_from_528_eV": {"r²SCAN, whole hole": "0.00 0.00 0.00 0.00 0.00 0.01 0.04 0.09 0.19 0.34 0.53 0.74 0.98 1.20 1.22 1.08 0.86 0.70 0.71 0.72 0.69 0.65 0.64 0.67 0.60 0.51 0.46 0.41 0.34 0.32 0.33 0.34 0.33 0.29 0.32 0.40 0.43 0.41 0.40 0.41 0.44", "r²SCAN, half a hole": "0.00 0.00 0.00 0.00 0.01 0.03 0.07 0.13 0.22 0.33 0.44 0.59 0.82 1.08 1.22 1.22 1.05 0.95 0.92 0.87 0.84 0.80 0.84 0.88 0.80 0.70 0.62 0.50 0.43 0.42 0.43 0.40 0.35 0.34 0.42 0.47 0.46 0.45 0.45 0.47 0.52", "LAK, whole hole": "0.00 0.00 0.00 0.00 0.00 0.01 0.04 0.10 0.21 0.36 0.54 0.75 1.02 1.22 1.17 1.00 0.79 0.67 0.69 0.69 0.66 0.62 0.61 0.64 0.57 0.49 0.44 0.39 0.33 0.31 0.32 0.34 0.32 0.29 0.32 0.40 0.43 0.40 0.39 0.41 0.44"}, "peaks_in_eV_(and_Mb)": {"r²SCAN, whole hole": "534.7 (1.24)", "r²SCAN, half a hole": "535.2 (1.24), 539.4 (0.89)", "LAK, whole hole": "534.6 (1.23), 545.9 (0.43)"}, "edge_eV": {"r²SCAN, whole hole": 532.21, "r²SCAN, half a hole": 532.16, "LAK, whole hole": 532.16}, "mean_energy_eV": {"r²SCAN, whole hole": 538.6, "r²SCAN, half a hole": 538.88, "LAK, whole hole": 538.57}}, "absorption_with_the_defect": {"cross-section_in_Mb_at_every_0.5_eV_from_528_eV": {"r²SCAN, whole hole": "0.00 0.00 0.00 0.00 0.00 0.01 0.05 0.12 0.30 0.49 0.61 0.69 0.80 1.03 1.16 1.13 0.96 0.80 0.73 0.67 0.59 0.55 0.54 0.51 0.49 0.47 0.46 0.46 0.44 0.41 0.40 0.43 0.44 0.39 0.36 0.40 0.41 0.38 0.38 0.40 0.42", "r²SCAN, half a hole": "0.00 0.00 0.00 0.00 0.01 0.04 0.09 0.20 0.36 0.46 0.53 0.58 0.73 0.98 1.17 1.24 1.13 1.05 0.98 0.83 0.74 0.72 0.69 0.65 0.62 0.61 0.62 0.60 0.54 0.49 0.49 0.52 0.46 0.42 0.46 0.47 0.45 0.44 0.45 0.47 0.48", "LAK, whole hole": "0.00 0.00 0.00 0.00 0.00 0.02 0.05 0.14 0.31 0.49 0.61 0.70 0.84 1.06 1.12 1.05 0.88 0.74 0.70 0.65 0.57 0.54 0.52 0.50 0.47 0.44 0.44 0.44 0.42 0.39 0.38 0.42 0.43 0.38 0.36 0.40 0.40 0.38 0.38 0.40 0.41"}, "peaks_in_eV_(and_Mb)": {"r²SCAN, whole hole": "535.1 (1.17), 543.8 (0.45)", "r²SCAN, half a hole": "535.4 (1.24), 543.4 (0.52)", "LAK, whole hole": "534.9 (1.12), 543.8 (0.44), 545.7 (0.41)"}, "edge_eV": {"r²SCAN, whole hole": 531.88, "r²SCAN, half a hole": 531.65, "LAK, whole hole": 531.85}, "mean_energy_eV": {"r²SCAN, whole hole": 538.66, "r²SCAN, half a hole": 538.87, "LAK, whole hole": 538.63}}, "change_from_the_perfect_film_eV": {"edge": {"r²SCAN, whole hole": -0.33, "r²SCAN, half a hole": -0.51, "LAK, whole hole": -0.32}, "mean energy": {"r²SCAN, whole hole": 0.06, "r²SCAN, half a hole": -0.01, "LAK, whole hole": 0.06}}, "run_times": ["r²SCAN ground state, with core levels and field gradients, in VASP, 2 runs (149 to 150 atoms): 291 to 501 s each on 16 vCPUs (AMD EPYC, Intel Xeon).", "r²SCAN single point with a core hole, and its absorption at that density, in VASP, 2 runs (149 to 150 atoms): 1,697 to 1,868 s each on 16 vCPUs (AMD EPYC).", "r²SCAN single point with half a core hole, and its absorption at that density, in VASP, 2 runs (149 to 150 atoms): 1,508 to 1,980 s each on 16 vCPUs (AMD EPYC, Intel Xeon).", "LAK single point with a core hole, and its absorption at that density, in VASP, 2 runs (149 to 150 atoms): 1,218 to 1,310 s each on 16 vCPUs (AMD EPYC, Intel Xeon).", "LAK ground state, with core levels and field gradients, in VASP, 2 runs (149 to 150 atoms): 472 to 549 s each on 16 vCPUs (AMD EPYC, Intel Xeon)."]}